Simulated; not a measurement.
{"formula": "Rb2SrSn2Te4", "space_group": "C2/m", "property": "Mössbauer parameters", "of": {"nucleus": "119Sn"}, "method": {"name": "r²SCAN+rVV10", "program": "dft", "known_error": "In our tests its isomer shifts missed 27 measured ones by 0.12 mm/s on average, and its splittings were typically a quarter off, and too large for tin(II)."}, "notes": ["The parameters are for atoms at rest. Velocities are for the γ ray of 23.87 keV. The splitting has the sign of eQVzz, for the excited level's tabulated quadrupole moment Q of −132 mb (Stone, IAEA, INDC(NDS)-0833, 2021).", "The isomer shift is against CaSnO₃ or SnO₂, from the density at the nucleus by a straight line that is fitted to the measured shifts of 27 sites. How well it ranks similar crystals hasn't been tested.", "Spin–orbit coupling is left out, which can move the gradients at and beside Sn and Te. In our tests it moved some heavy elements' by next to nothing, and Bi's in Bi₂Se₃ by over half.", "The remaining notes are on the crystal's structure and ground state.", "Without spin–orbit coupling, a narrow gap in r²SCAN+rVV10 of a compound of Sb, Te, Hg or Tl can be too wide as well as too narrow."], "structure": {"cell": {"a": 18.611, "b": 4.457, "c": 9.329, "beta": 118.39}, "sites": [["Rb", "4i", 0.1145, 0, 0.5457], ["Sr", "2a", 0, 0, 0], ["Sn", "4i", 0.2962, 0, 0.946], ["Te", "4i", 0.197, 0, 0.2618], ["Te", "4i", 0.4568, 0, 0.2148]], "relaxed_in": "r²SCAN+rVV10", "starting_structure": "a calculated one from the Alexandria database"}, "values": {"sites": {"Sn": {"isomer_shift_mm_per_s": 2.89, "quadrupole_splitting_mm_per_s": 0.72, "Vzz_1e21_V_per_m2": -8.57, "asymmetry": 0.26, "Vzz_axis": "at 38° to its shortest bond (to Te)"}}}, "ground_state": {"method": "r²SCAN+rVV10", "program": "dft", "energy_above_hull_meV_per_atom": 7, "magnetic_order": "none"}, "notes_on_the_results": {"notes": ["By Löwdin's projections, Sn's valence shell holds 1.68 s and 2.18 p electrons, of which the p orbital along the axis of Vzz holds 0.79 electrons, and the two across it 0.70 each on average. These counts move charge from anions to cations, so they compare only between sites with like neighbours, and to about 0.03 electron. In our tests an imbalance of under 0.2 electron followed the gradient poorly. In a few test crystals an s electron was worth about +3.6 mm/s of shift, and a p electron −0.4."]}, "run_times": {"this_property": ["r²SCAN+rVV10 single point with electric field gradients (9 atoms, 135 k-points): 5 s on 16 vCPUs (AMD EPYC).", "r²SCAN+rVV10 single point (9 atoms, 135 k-points): 15 s on 16 vCPUs (Intel Xeon).", "Together these used 5.3 vCPU-minutes."]}}